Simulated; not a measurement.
{"formula": "NaYMnWO6", "space_group": "P2_1", "property": "effective masses", "method": {"name": "r²SCAN+U without spin–orbit coupling or phonons, as the bare bands' conductivity masses, averaged over each edge's carriers at 300 K", "program": "The DFT code and BoltzTraP2 26.3.1"}, "notes": ["A carrier's mass is the harmonic mean over directions.", "The distance to the next band is the least at one k-point, among the states within 0.1 eV of the edge.", "Spin–orbit coupling on its heavy atoms can change the masses markedly.", "The moments are held in their order, which a real crystal may have lost at 300 K. Another order, even of nearly the same energy, can halve or double a heavy mass.", "Values are capped at 50 mₑ. A heavier mass is only rough, and the interpolation's noise can make it far too light.", "These masses can depend strongly on the U, and with the same U two codes differed by a quarter in one of our tests. Real carriers in such a crystal may hop as small polarons, which are left out.", "The remaining notes are on the crystal's structure and ground state.", "In our tests on oxides of divalent Mn or Ni, the gap in r²SCAN with a U was mostly too narrow, by up to 1.8 eV.", "With spin–orbit coupling a gap in r²SCAN+U is usually too narrow, so it needn't be nearer the real one than the gap without.", "r²SCAN+U can choose the wrong magnetic order, or give one to a crystal that really has none."], "caution": "Some of these results are doubtful; see the notes after them.", "values": {"electron_mass_mₑ": 11, "electron_masses_by_direction_mₑ": {"along b": 5.7, "at 20° from a": 16, "at 20° from the normal to the ab plane": 22}, "electron_density_of_states_mass_mₑ": 9.2, "effective_density_of_conduction_states_at_300_K_per_cm3": 7e+20, "distance_to_the_next_conduction_band_of_its_spin_eV": 0.0, "hole_mass_mₑ": 13, "hole_masses_by_direction_mₑ": {"at 3° from [10−1]": 8.8, "along b": 9.6, "at 24° from [101]": "over 50"}, "hole_density_of_states_mass_mₑ": 11, "effective_density_of_valence_states_at_300_K_per_cm3": 9.3e+20, "distance_to_the_next_valence_band_of_its_spin_eV": 0.0}, "structure": {"cell": {"a": 5.393, "b": 5.586, "c": 7.897, "beta": 90.22}, "sites": [["Na", "2a", 0.2483, 0, 0.499], ["Y", "2a", 0.234, 0.1001, 0.9989], ["Mn", "2a", 0.2519, 0.545, 0.7432], ["W", "2a", 0.263, 0.5346, 0.2594], ["O", "2a", 0.0306, 0.8428, 0.8193], ["O", "2a", 0.0689, 0.808, 0.1792], ["O", "2a", 0.1694, 0.5729, 0.48], ["O", "2a", 0.3637, 0.4923, 0.0066], ["O", "2a", 0.4092, 0.2303, 0.2844], ["O", "2a", 0.4395, 0.1994, 0.724]], "relaxed_in": "r²SCAN+U (U = 1.7 eV on Mn and 3 eV on W)", "starting_structure": "a calculated one from the Materials Project"}, "ground_state": {"method": "r²SCAN+U", "program": "dft", "energy_above_hull_meV_per_atom": 0, "magnetic_order": "antiferromagnetic"}, "notes_on_the_results": {"notes": ["Holes: 8.78 mₑ at 3° from [10−1], 9.62 along b and 100 at 24° from [101], with a harmonic mean of 13.2. Their density-of-states mass, with all bands and valleys, is 11.1 mₑ. At the edge's own wavevector, the next band of its spin lies 0.16 eV lower. Among the states within 0.1 eV of the edge, that vertical distance falls to zero.", "The magnetic cell is twice as large as the crystal's primitive cell. That folds the bands, so the next band can be the same one, brought from another wavevector.", "The remaining notes are on the crystal's structure and ground state.", "The ground state's band edges weren't searched for again with spin–orbit coupling, so its gap with that may be too wide."], "on_the_method": {"known_error": "We have no test on magnets or on bands as narrow as its electrons' and holes', whose masses depend strongly on the functional and the U, and whose real carriers often hop as small polarons."}}, "run_times": {"this_property": ["r²SCAN+U single point with band energies, 6 runs (40 atoms, 96 k-points, spin-polarised): from 94 s (bands at 39 k-points) to 6.8 min (bands at 320 k-points) on 16 vCPUs, summing to 24 min.", "BoltzTraP2, band interpolation and Boltzmann transport (40 atoms, 30 bands, 365 irreducible k-points): 10 s on 4 vCPUs (AMD EPYC).", "Together these used 6.4 vCPU-hours."]}}